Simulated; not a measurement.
{"material": "amorphous B₅₆Si₂₂H₁₄O₈ at 1.694 g/cm³", "nominal_atomic_percent": {"B": 56.0, "H": 14.0, "O": 8.0, "Si": 22.0}, "how_its_cells_were_made": "Learned potentials (NEPs) cooled 6 melts of about 112 atoms (starting temperature 2200 to 2500 K) at 4.7 to 22 K/ps, at the stated density. Of several coolings of each, the amorphous one of lowest energy was annealed by the learned potential PET-MAD. The amorphous ones were 6 from NEP89. VASP, in r²SCAN+rVV10 without spin, then relaxed each glass's atoms at 0 K. Springs hindered gas molecules from forming while it was hot, and O from bonding to C or H. The density is an input. So fast a quench leaves far more dangling bonds than a real film has, and the composition may really crystallise or unmix.", "cell": "Number 1 of 6. One cell's values scatter about the glass's.", "atoms_in_the_cell": {"B": 61, "H": 15, "O": 9, "Si": 24}, "structure": {"method": "A learned potential's quench, last relaxed in r²SCAN+rVV10 by our DFT code.", "cubic_cell_side_angstrom": 11.352, "positions_angstrom": {"B": [[0.95, 0.68, 4.82], [8.85, 3.42, 6.56], [5.99, 9.33, 6.87], [0.2, 8.96, 4.7], [4.32, 8.8, 6.72], [11.17, 4.01, 4.27], [7.05, 2.37, 10.35], [8.27, 1.13, 10.15], [6.9, 8.74, 5.4], [3.6, 4.45, 9.29], [7.29, 11.22, 9.62], [5.7, 1.42, 9.8], [7.12, 4.04, 4.18], [0.19, 10.47, 3.87], [3.83, 9.22, 3.76], [7.05, 10.4, 5.75], [7.94, 9.63, 10.21], [4.54, 10.52, 6.8], [0.57, 6.11, 1.2], [9.88, 0.4, 9.84], [8.59, 11.06, 10.97], [5.52, 7.77, 5.92], [9.79, 3.03, 3.42], [6.69, 9.7, 3.98], [8.46, 2.68, 9.44], [7.59, 3.0, 5.45], [8.54, 7.92, 7.84], [9.29, 6.08, 5.08], [3.48, 9.93, 5.4], [8.48, 4.27, 2.87], [4.36, 0.26, 5.44], [7.81, 4.84, 5.73], [8.23, 2.4, 7.75], [10.48, 3.57, 5.98], [9.48, 5.0, 6.6], [0.26, 9.11, 6.66], [9.26, 5.95, 3.23], [5.51, 8.32, 4.1], [10.06, 9.67, 4.18], [1.54, 5.02, 10.65], [11.03, 0.57, 6.01], [10.88, 5.2, 5.63], [8.13, 2.66, 3.84], [4.02, 8.14, 5.11], [10.34, 4.62, 2.86], [5.73, 0.05, 4.22], [0.14, 3.63, 0.67], [9.69, 10.0, 10.04], [6.91, 2.98, 8.73], [9.74, 10.8, 8.37], [7.85, 5.56, 4.04], [10.7, 10.56, 6.99], [8.68, 0.91, 8.55], [5.28, 10.08, 3.11], [3.97, 10.96, 3.88], [10.18, 9.11, 5.81], [10.8, 5.78, 4.05], [9.29, 2.45, 5.12], [5.9, 0.22, 6.06], [8.83, 9.32, 8.75], [0.52, 0.48, 3.07]], "H": [[7.46, 8.9, 11.03], [8.06, 4.21, 1.75], [10.56, 9.33, 10.5], [3.73, 1.24, 5.71], [6.37, 4.04, 8.64], [10.85, 0.99, 10.17], [3.69, 8.39, 7.65], [6.77, 3.01, 11.32], [4.05, 10.94, 7.8], [9.35, 3.41, 9.74], [9.19, 6.86, 2.46], [3.03, 8.84, 2.96], [4.58, 4.42, 9.95], [5.44, 10.15, 1.93], [4.56, 1.76, 9.94]], "O": [[1.2, 6.13, 11.35], [3.61, 3.88, 8.01], [9.65, 1.06, 5.46], [0.68, 7.15, 2.0], [11.0, 2.45, 0.91], [2.46, 5.05, 9.66], [0.97, 3.82, 10.96], [5.93, 0.1, 9.45], [11.22, 4.81, 1.53]], "Si": [[1.55, 10.28, 5.64], [0.61, 2.28, 6.58], [8.57, 0.27, 1.52], [4.94, 3.96, 6.64], [2.27, 3.88, 6.83], [0.22, 7.51, 7.94], [8.68, 7.84, 5.86], [2.4, 0.94, 3.36], [1.66, 2.98, 4.32], [1.22, 5.94, 6.57], [7.17, 6.48, 8.83], [8.46, 9.96, 3.13], [7.1, 1.13, 3.08], [5.28, 4.28, 3.29], [0.72, 7.21, 3.71], [6.06, 6.44, 3.71], [6.36, 2.04, 6.73], [9.52, 6.24, 8.25], [10.43, 1.56, 2.23], [6.26, 5.9, 6.7], [3.47, 4.48, 4.76], [9.0, 10.82, 5.62], [6.87, 8.74, 8.59], [2.67, 6.68, 4.88]]}}, "density": {"method": "It's an input.", "g_per_cm3": 1.69}, "pressure": {"method": "The static pressure at that density, in r²SCAN+rVV10 by our DFT code.", "known_error": "It was within 1.5 GPa of VASP's in 19 films. It depends on the quench, and isn't a prediction of a deposited film's stress.", "gpa": -0.4}, "thermal_conductivity": {"method": "Calculated by the harmonic theory of Allen and Feldman, in r²SCAN+rVV10 without spin, by our plane-wave PAW DFT code. That relaxed the cell's atoms again at its volume, to 0.003 eV/Å, and found its force constants by perturbation theory, at 500 eV and the k-point (¼, ¼, ¼). They were interpolated to 4×4×4 wavevectors. The long-ranged forces of the Born charges are left out in this cell, where the filled and empty levels at that k-point, which may be a defect's, lie within 0.5 eV, and the levels there are smeared by 0.05 eV. A mode's diffusivity sums its couplings to the others by the heat flux, and we gave that sum's delta function a Gaussian's standard deviation of 1.8 meV, which is four spacings of the lower half of the modes. The modes have Bose–Einstein statistics, and the structure is frozen at every temperature. Anharmonicity, the long free paths of sound waves, any electrons' heat and a film's interfaces are left out.", "known_error": "It failed its check, and can read far too low. For 17 films of silicon nitride, silicon and carbon at room temperature, it gave a median 0.7 of the measured value, and 0.4 to 1.0 for eight in ten. It told them apart no better than one constant does. Hydrogenated silicon came out at a third of the measured value, and a bulk diamond-like carbon at under a tenth. Three carbon films read 0.8 to 1.5 at room temperature, and 0.4 to 0.9 at 100 K.", "at_300_k_w_per_m_k": 0.472, "along_x_y_and_z_at_300_k_w_per_m_k": [0.557, 0.573, 0.287], "by_temperature_w_per_m_k": {"100 K": 0.24, "150 K": 0.336, "200 K": 0.399, "250 K": 0.442, "300 K": 0.472, "400 K": 0.51, "500 K": 0.531, "600 K": 0.543}}, "notes_on_the_results": {"remarks": ["The cells that count have small voids, as 3% of their volume lies over 2.5 Å from any atom."]}, "run_times": ["r²SCAN+rVV10 relaxation, perturbation theory and Allen–Feldman sums in our DFT code (109 atoms): 755 s on 16 vCPUs (AMD EPYC)."]}